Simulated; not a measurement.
{"formula": "BaCuSn2S4", "space_group": "Cmcm", "property": "orbital make-up of the electronic states", "method": {"name": "r²SCAN, with Löwdin's projections of the states", "program": "our DFT code", "known_error": "In our tests on 61 crystals, our DFT code and VASP agreed within 0.05 eV on a centre and 1 point on a share nine times in ten, but another choice of orbitals often changes a share by 10 to 60% of itself, and typically moves a centre by 0.1 eV, or by 0.3 for an early metal's d and 0.7 for a metal's p."}, "notes": ["Our DFT code projects the states on free atoms' orbitals, made orthogonal by Löwdin's method, and our own script averages over energy, so counts and shares are approximate.", "A shell's centre is the mean energy of the middle 80% of its filled states, over all its element's atoms, and its marks are the means around their 10% and 90% points. Its count includes its share of the bonds, so a formally empty shell has one too.", "Energies are from the Fermi level, and states are counted down to −12 eV, or −17 for Ba 5p, Sn 5s, Sn 5p and S 3p. A shell may have gaps between its marks, so its centre is a mean and needn't be a level. Weight in a distant band can pull a mark far out, and the centre too.", "Densities of states are of both spins, and are converged to about 5%, except beside narrow peaks and in dips. Those at the Fermi level are averaged over about 0.1 eV, so beside a steep edge they take in its tail.", "The rest of the states lies in shells that aren't named, such as most elements' outer s, or in no orbital, as between the atoms. Most metals' empty p shells aren't projected on, so their neighbours' counts and shares take in part of that weight.", "The empty d shell of Ba is projected on for the shares, and not for the counts.", "The d shell of Ba is wide enough to take in part of the neighbours' states, so its weight at the Fermi level can be too high.", "These states are calculated without spin–orbit coupling, which would split Ba 5p and Sn 5p."], "values": {"filled_shells": {"Ba 5p": {"electrons_per_atom": 6.0, "centre_eV": -13.35, "lower_mark_eV": -14.3, "upper_mark_eV": -12.6}, "Cu 3d": {"electrons_per_atom": 9.7, "centre_eV": -2.19, "lower_mark_eV": -4.0, "upper_mark_eV": -1.0}, "Sn 5s": {"electrons_per_atom": 1.7, "centre_eV": -5.9, "lower_mark_eV": -10.2, "upper_mark_eV": -0.6}, "Sn 5p": {"electrons_per_atom": 1.7, "centre_eV": null, "lower_mark_eV": null, "upper_mark_eV": -1.7}, "S 3p": {"electrons_per_atom": 4.9, "centre_eV": -3.34, "lower_mark_eV": -6.1, "upper_mark_eV": -1.1}}, "states_at_the_fermi_level_per_eV_per_atom": 0.28, "mean_states_per_eV_per_atom_in_ranges_from_the_fermi_level": {"−1.5 to 0 eV": 0.56, "−0.3 to 0 eV": 0.37, "0 to 0.3 eV": 0.23, "0 to 1.5 eV": 0.084}, "shares_at_the_fermi_level_percent": {"S 3p": 47, "Sn 5s": 28, "Cu 3d": 7, "Sn 5p": 6, "Ba 5d": 6, "the rest": 6}, "states_at_the_fermi_level_per_eV_per_atom_of_its_element": {"Ba 5d": 0.13, "Cu 3d": 0.16, "Sn 5s": 0.31, "Sn 5p": 0.072, "S 3p": 0.26}}, "structure": {"cell": {"a": 4.085, "b": 13.217, "c": 13.965}, "sites": [["Ba", "4c", 0, 0.1059, 0.25], ["Cu", "4c", 0, 0.8383, 0.25], ["Sn", "8f", 0, 0.3675, 0.0546], ["S", "4a", 0, 0, 0], ["S", "4c", 0, 0.4208, 0.25], ["S", "8f", 0, 0.2695, 0.6164]], "relaxed_in": "r²SCAN", "starting_structure": "a calculated one from the Alexandria database"}, "ground_state": {"method": "r²SCAN", "program": "our DFT code", "energy_above_hull_meV_per_atom": 76, "magnetic_order": "none"}, "notes_on_the_results": {"notes": ["Part of Sn 5p lies far down, among the s bands, which pull its lower mark down to −13.4 eV, and can pull its centre too, which comes out at −5.54 eV, so neither is given as a value.", "Within 1.5 eV of the Fermi level the density of states, per eV and atom and averaged over about 0.1 eV, is highest (0.96) at −1.45 eV. Unaveraged, it is under 0.002, as in a gap or a very light band, from about +1.02 to +1.47 eV."]}, "run_times": {"this_property": ["Our DFT code, r²SCAN single point with density of states, 2 runs (16 atoms, 243 k-points, 1,445-point k-mesh for the density of states): 58 to 59 s each on 16 vCPUs (AMD EPYC).", "Of these, the runs added for the analysis of the shells (methods run: r²SCAN) used 16 vCPU-minutes.", "Of these, the runs added for the analysis of the Fermi level (methods run: r²SCAN) used 15 vCPU-minutes.", "A calculation may also rest on runs that weren't added for it."]}}